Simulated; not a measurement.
{"formula": "BaMn2P2", "space_group": "I4/mmm", "property": "the elastic constants, and the bulk, shear and Young's moduli", "method": {"name": "small strains, starting from the crystal as relaxed in r²SCAN", "program": "VASP 6.6.1", "run_in": "r²SCAN", "as_run": ["VASP strained the relaxed crystal, in r²SCAN."], "in_general": "The cell is strained slightly along each independent direction, its atoms are relaxed, and the elastic constants are read from the stresses, in the ground state's own method and magnetic order. The moduli are Hill's means for a dense polycrystal at 0 K. They say how a perfect crystal gives at first, and nothing of when it yields or breaks. Our DFT code, VASP or ABINIT gives the forces and stresses, and our own scripts fit the constants to them. Outside our DFT code they also relax the atoms, and they correct VASP's stress for its cutoff."}, "notes": ["VASP strained the relaxed crystal, in r²SCAN."], "values": {"bulk_modulus_in_GPa": 56, "shear_modulus_in_GPa": 36, "Young's_modulus_in_GPa": 90}, "structure": {"cell": {"a": 4.038, "c": 13.079}, "sites": [["Ba", "2a", 0, 0, 0], ["Mn", "4d", 0, 0.5, 0.25], ["P", "4e", 0, 0, 0.3545]], "relaxed_in": "r²SCAN", "starting_structure": "a measured one from the Crystallography Open Database"}, "notes_on_the_results": {"notes": ["Elastic constants in GPa (atoms relaxed under strains of about 1%, x along a and y in the plane of a and b): C₁₁ = 128, C₁₂ = 14.9, C₁₃ = 31.3, C₃₃ = 92.3, C₄₄ = 28.3, C₆₆ = 41.1.", "A polycrystal, by Hill's mean: bulk modulus 55.7 GPa, shear modulus 36.4 GPa, Young's modulus 89.6 GPa, Poisson's ratio 0.23."]}, "run_times": {"this_calculation": ["The learned potential PET-OMat, finite-difference Hessian to precondition DFT's relaxation, 5 runs (5 atoms): 10 to 11 s each on 4 vCPUs (AMD EPYC), summing to 54 s.", "VASP, r²SCAN relaxation in a fixed cell for the elastic constants, 5 runs (5 atoms, 17×17×17 k-mesh, spin-polarised): from 29 min (2 steps) to 78 min (4 steps) on 32 vCPUs, summing to 4.0 h.", "Together these used 129 vCPU-hours."]}}